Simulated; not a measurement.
{"formula": "Ce2Ta2O7Cl2", "space_group": "C2/m", "property": "orbital make-up of the electronic states", "method": {"name": "r²SCAN+U (U = 1 eV on Ce), with Löwdin's projections of the states", "program": "dft", "known_error": "We haven't tested it with a U on an f shell, and without a U another choice of orbitals often changes a share by 10 to 60% of itself, and typically moves a centre by 0.1 eV, or by 0.3 for an early metal's d and 0.7 for a metal's p."}, "notes": ["The DFT code projects the states on free atoms' orbitals, made orthogonal by Löwdin's method, and our own script averages over energy, so counts and shares are approximate.", "A shell's centre is the mean energy of the middle 80% of its filled states, over all its element's atoms, and its marks are the means around their 10% and 90% points. Its count includes its share of the bonds, so a formally empty shell has one too.", "What a shell has below the lowest energy that is counted, as in the 2s bands of N, O and F, is left out, so its count can be short.", "Energies are from the valence-band top, and states are counted down to −12 eV. A shell may have gaps between its marks, so its centre is a mean and needn't be a level. Weight in a distant band can pull a mark far out, and the centre too.", "The U lowers the filled states of the shell that it acts on and raises the empty ones, so these figures depend on its size.", "The shares of the highest filled and the lowest empty state are means over any states that are degenerate with them. Those within 0.3 eV can differ, since a flatter band nearby can outweigh that state.", "The rest of the states lies in shells that aren't named, such as most elements' outer s, or in no orbital, as between the atoms. Most metals' empty p shells aren't projected on, so their neighbours' counts and shares take in part of that weight.", "The d shell of Ce is wide enough to take in part of the neighbours' states, so its weight in the filled states can be too high.", "These states are calculated without spin–orbit coupling, which would split Ce 4f and Ta 5d.", "The remaining notes are on the crystal's structure and ground state.", "In our tests on UO₂, CeO₂ and CeF₃, the gap in r²SCAN+U was about 1 to 3 eV too narrow (against the measured gaps in Chen and Kaltsoyannis, J. Phys. Chem. C 126, 11426, 2022; Lukens et al., Chemical Science, 2023; and Itoh et al., Journal of Luminescence, 2009).", "r²SCAN+U can choose the wrong magnetic order, or give one to a crystal that really has none."], "caution": "The crystal's structure or ground state is in some doubt; see the notes after the results.", "values": {"filled_shells": {"Ce 5d": {"electrons_per_atom": 1.2, "centre_eV": -4.79, "lower_mark_eV": -6.5, "upper_mark_eV": -3.3}, "Ce 4f": {"electrons_per_atom": 1.2, "centre_eV": -0.35, "lower_mark_eV": -3.7, "upper_mark_eV": 0.0}, "Ta 5d": {"electrons_per_atom": 2.3, "centre_eV": -6.02, "lower_mark_eV": -7.4, "upper_mark_eV": -4.2}, "O 2p": {"electrons_per_atom": 4.8, "centre_eV": -4.58, "lower_mark_eV": -6.8, "upper_mark_eV": -2.9}, "Cl 3p": {"electrons_per_atom": 5.4, "centre_eV": -3.81, "lower_mark_eV": -5.2, "upper_mark_eV": -2.8}}, "shares_within_0.3_eV_of_the_valence_band_top_percent": {"Ce 4f": 95, "O 2p": 2, "Cl 3p": 1, "Ta 5d": 1, "Ce 5d": 1}, "shares_within_0.3_eV_of_the_conduction_band_bottom_percent": {"Ta 5d": 84, "O 2p": 9, "Ce 4f": 4, "Ce 5d": 1, "the rest": 2}, "shares_of_the_highest_filled_state_percent": {"Ce 4f": 95, "Cl 3p": 2, "O 2p": 2, "Ta 5d": 1}, "shares_of_the_lowest_empty_state_percent": {"Ta 5d": 93, "O 2p": 4, "Ce 5d": 1, "Ce 4f": 1, "the rest": 1}}, "structure": {"cell": {"a": 15.508, "b": 3.947, "c": 6.921, "beta": 113.51}, "sites": [["Ce", "4i", 0.3085, 0, 0.3375], ["Ta", "4i", 0.034, 0, 0.2975], ["O", "2a", 0, 0, 0], ["O", "4i", 0.0798, 0, 0.6513], ["O", "4i", 0.1733, 0, 0.4286], ["O", "4i", 0.4561, 0, 0.6678], ["Cl", "4i", 0.3224, 0, 0.933]], "relaxed_in": "r²SCAN+U (U = 1 eV on Ce)", "starting_structure": "a calculated one, made by putting other elements into a structure from the Materials Project or the Crystallography Open Database and relaxing it with the learned potential PET-OMat"}, "ground_state": {"method": "r²SCAN+U", "program": "dft", "energy_above_hull_meV_per_atom": 0, "magnetic_order": "antiferromagnetic", "kind_of_order_is_decided_in_this_method": false}, "notes_on_the_results": {"notes": ["The remaining notes are on the crystal's structure and ground state.", "The magnetic order is undecided, since the lowest states are too close to rank with confidence.", "The electrons with a U may settle in several states, and this is the lowest that a search found in this cell."]}, "run_times": {"this_property": ["r²SCAN+U single point with density of states (26 atoms, 4×4×4 k-mesh, 576-point k-mesh for the density of states, spin-polarised): 98 s on 16 vCPUs (AMD EPYC)."]}}